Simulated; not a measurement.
{"material": "amorphous SiO₂/largely crystalline HfO₂ with an oxide layer of 75% Ti and 25% Pm", "family": "dipole layers between amorphous silica and largely crystalline hafnia", "design": {"dopant": "Ti", "codopant": "Pm", "share": 25}, "added_cations_1e14_per_cm2": {"Pm": 1.81, "Ti": 5.44}, "method": "Learned potentials made this structure. NEP89 quenched the two films, and PET-MAD relaxed them, and then, with every mass set to 25 u, melted the middle of the stack at 5000 K, held it at 3200 K for 4.5 ps, cooled it to 1400 K in 9 ps and then to 100 K, and relaxed it. r²SCAN in our DFT code at 500 eV (PAW, Γ point, dipole correction) then relaxed it for up to 12 steps, towards 0.12 eV/Å. Atoms tagged 0 stayed where the potentials put them, and those tagged 2 moved as one body. The undoped stacks' and crystalline oxides' values were calculated beforehand in our DFT code, with the same PAW files. A threshold shift is the vacuum step of a blank, which is the same stack with a layer of HfO₂, less this stack's. The learned potential is poor for open 4f shells, so it melted La in place of Pm, and only the DFT relaxation tells the two apart. There Pm is trivalent, with its 4f electrons held in the core, so their levels are left out of the gap.", "check_against_measurements": "This method missed its check: for six elements, differences between mean shifts were 0.32 V off, where 0.25 was allowed and predicting no change gives 0.44. That supports a large change's direction, and not its size. The other quantities are unchecked. No measured shift was compared for Pm. Measured with Ti alone, in other stacks: about +0.25 V for 1 nm of its oxide (Maeng et al., Applied Physics Letters 96, 082905, 2010).", "limits": "There is no silicon channel, gate metal or fixed charge, and the layer was put at the interface by hand. The potentials have no explicit long-range electrostatics. PET-MAD's energies favour large dipoles more than r²SCAN's do, so it probably exaggerates differences between layers. The slab's free faces can set its gap. The melt's height is fixed by an assumed volume for each oxide, which the added thickness mostly repeats.", "note": "This is one small glass. Its step scatters from glass to glass by 0.6 to 1.2 V, depending on the layer, so only the mean of many is a prediction. A state's shares are as our DFT code divides it among the atoms, and another division would give other shares.", "caution": "Some of these results are doubtful; see the notes after them.", "zero_of_the_shifts": "The blank only adds HfO₂ to HfO₂, which should shift nothing, yet its vacuum step lies 0.26 ± 0.05 V from that of the stack with no layer, for an unknown cause. So the zero of these shifts is unsure by about that much, and those from the blank were mostly more negative than the measured ones. This layer's mean shift is negative from the blank and positive from the stack with no layer, so the calculation doesn't show which way it moves a threshold.", "threshold_shift_of_all_cells_V": {"mean": -0.133, "standard_error": 0.073, "cells": 127, "mean_from_the_stack_with_no_layer": 0.135}, "r2SCAN": {"vacuum_step_hafnia_less_silica_eV": -0.849, "slab_gap_eV": 3.118, "highest_filled_state_shares": {"O": 0.95, "Si": 0.0, "Hf": 0.05, "Ti": 0.0, "Pm": 0.0}, "lowest_empty_state_shares": {"O": 0.21, "Si": 0.0, "Hf": 0.04, "Ti": 0.75, "Pm": 0.0}, "threshold_shift_V": -0.546, "largest_force_left_eV_per_angstrom": 0.091, "dopants": {"Pm": {"effective_coordination_number": 5.53, "oxygen_bond_angstrom": 2.357, "share_of_its_oxygens_on_Si": 0.83, "share_of_its_oxygens_on_Hf": 0.33}, "Ti": {"effective_coordination_number": 3.96, "oxygen_bond_angstrom": 1.83, "share_of_its_oxygens_on_Si": 0.27, "share_of_its_oxygens_on_Hf": 0.68}}, "Si_O_Si_bridges": 42, "oxygens_on_one_Si": 12, "O_O_bonds": 0}, "structure_from_the_learned_potentials": {"cell_angstrom": [10.5, 10.5, 29.0], "elements": "O O Si O Si O O O O O Si Si O O O O O O O Si O O Si O O O O O Si O O O O Si O Si O Si O O Si O O O Si O O O Si O Si Si Si Si Si O O O O O O O O O Si Si Si Si O Si O Si O O O Hf O O O O O O O Hf Hf O O O O O Hf Hf O O O O O O Hf Hf O O Hf O Hf O O Hf Hf O Hf Hf O O Hf O Hf O O Hf O O O O O O Hf O Hf O O Hf O O O Hf O Hf Hf O O Hf Hf O Ti Ti O Pm Ti Ti O O O Ti O Pm O O Ti O O O O O O O O", "tags": "11101100100001111100010011001010101110101001101101000000001100000111111121221212111222211121221111211111122112211222122221212222112211121122211211111111111111111111111", "positions_angstrom": [[9.397, 2.105, 14.396], [10.155, 4.453, 9.36], [2.027, 0.601, 9.447], [2.556, 7.418, 8.684], [3.566, 1.283, 11.546], [7.877, 9.904, 15.226], [2.048, 0.667, 7.856], [3.734, 3.728, 5.923], [1.636, 9.569, 9.776], [0.396, 8.59, 7.639], [4.088, 7.032, 8.333], [5.14, 9.681, 6.804], [4.251, 5.845, 7.246], [0.309, 3.461, 19.689], [4.452, 7.79, 12.093], [6.426, 3.524, 12.526], [0.404, 7.542, 10.265], [1.188, 8.451, 12.991], [7.866, 5.01, 7.534], [4.957, 4.532, 6.607], [5.914, 10.472, 8.006], [8.358, 0.002, 9.098], [1.022, 4.642, 8.497], [4.654, 8.32, 7.543], [6.989, 1.293, 10.767], [6.354, 9.274, 10.29], [7.579, 8.41, 7.835], [7.849, 2.363, 8.273], [9.888, 3.9, 10.845], [9.134, 9.117, 5.762], [8.71, 4.641, 11.703], [1.551, 3.405, 7.585], [6.989, 4.15, 9.918], [1.189, 8.236, 8.987], [5.298, 4.674, 17.654], [0.015, 8.223, 11.726], [4.208, 6.85, 16.203], [7.139, 3.821, 8.353], [3.434, 5.411, 11.707], [9.204, 5.132, 5.391], [2.46, 4.223, 11.135], [6.347, 9.361, 5.729], [3.873, 10.435, 6.131], [2.219, 4.731, 9.6], [0.792, 8.655, 14.602], [7.524, 7.031, 5.648], [6.188, 5.886, 11.709], [1.119, 1.579, 10.291], [2.306, 0.413, 6.273], [3.553, 0.808, 10.001], [7.704, 5.474, 5.985], [7.001, 9.549, 8.829], [0.225, 5.644, 5.778], [2.143, 3.384, 6.043], [7.676, 8.526, 6.209], [5.615, 3.677, 7.824], [6.231, 4.824, 5.579], [2.024, 1.841, 5.54], [4.811, 6.618, 9.695], [9.249, 2.361, 10.612], [0.423, 7.21, 5.322], [0.58, 5.734, 7.372], [1.295, 9.807, 5.607], [1.266, 4.502, 5.214], [0.193, 8.676, 6.047], [4.692, 6.434, 11.312], [7.071, 4.553, 11.469], [8.164, 1.518, 9.651], [9.864, 9.674, 11.696], [7.061, 9.039, 14.107], [9.674, 7.015, 12.412], [6.364, 10.457, 11.438], [9.176, 6.914, 21.951], [3.928, 0.386, 20.041], [7.427, 9.667, 23.725], [5.679, 8.378, 23.345], [7.641, 1.748, 16.438], [2.181, 4.394, 21.762], [5.681, 7.061, 19.118], [3.93, 1.984, 23.784], [7.363, 7.458, 14.012], [4.945, 0.492, 12.062], [10.364, 2.374, 16.722], [9.183, 3.136, 23.35], [0.428, 0.55, 22.251], [5.684, 4.386, 21.765], [0.432, 1.984, 23.778], [8.299, 8.308, 18.876], [0.322, 8.627, 19.572], [6.022, 9.976, 17.892], [9.177, 8.379, 23.344], [8.705, 3.66, 19.651], [3.924, 9.668, 23.719], [7.428, 7.227, 23.772], [9.839, 10.405, 17.636], [0.593, 0.496, 20.118], [3.856, 5.349, 20.16], [6.582, 3.031, 19.536], [7.428, 5.795, 22.245], [9.965, 7.04, 18.832], [7.318, 0.284, 20.126], [0.727, 10.311, 14.917], [5.763, 5.006, 19.619], [9.087, 1.758, 19.145], [2.202, 9.669, 19.58], [3.926, 7.229, 23.771], [3.928, 4.424, 23.717], [2.039, 4.605, 19.59], [5.908, 0.526, 16.062], [0.424, 9.67, 23.716], [3.927, 5.797, 22.245], [8.839, 3.628, 15.945], [0.6, 6.948, 17.303], [7.432, 1.982, 23.786], [3.929, 0.55, 22.257], [0.43, 4.425, 23.713], [3.659, 3.434, 17.0], [5.682, 9.637, 21.767], [2.179, 6.917, 21.947], [5.683, 3.132, 23.352], [2.181, 1.664, 21.963], [4.421, 4.373, 15.184], [5.678, 6.911, 21.955], [7.64, 5.489, 20.116], [2.176, 9.64, 21.761], [9.181, 4.389, 21.762], [2.181, 3.136, 23.347], [5.682, 1.661, 21.97], [0.572, 1.861, 18.509], [2.578, 5.217, 17.643], [9.179, 1.665, 21.966], [7.43, 0.548, 22.258], [2.837, 8.149, 18.444], [0.502, 5.901, 20.071], [6.897, 7.016, 16.722], [2.177, 8.381, 23.341], [9.889, 7.999, 14.957], [5.686, 1.118, 19.289], [0.428, 5.799, 22.24], [7.433, 4.423, 23.72], [9.172, 9.64, 21.765], [9.185, 10.151, 19.52], [9.273, 0.706, 15.872], [0.429, 7.229, 23.767], [2.209, 0.609, 16.068], [2.468, 7.069, 17.064], [2.472, 2.34, 15.832], [3.642, 9.148, 13.575], [5.615, 5.775, 16.213], [9.029, 6.668, 14.048], [0.849, 3.946, 11.666], [7.16, 9.822, 12.688], [4.962, 1.858, 17.469], [5.767, 3.507, 14.238], [2.527, 0.637, 12.613], [0.201, 1.136, 12.416], [5.618, 9.313, 14.768], [3.353, 2.912, 11.563], [6.589, 8.128, 18.135], [6.967, 4.4, 15.308], [1.973, 0.336, 17.878], [8.86, 4.459, 17.831], [9.509, 5.137, 14.832], [3.776, 10.499, 15.736], [2.544, 2.875, 18.649], [5.525, 1.823, 14.594], [2.08, 8.14, 15.405]]}, "structure_after_r2SCAN": {"cell_angstrom": [10.5, 10.5, 29.0], "elements": "O O Si O Si O O O O O Si Si O O O O O O O Si O O Si O O O O O Si O O O O Si O Si O Si O O Si O O O Si O O O Si O Si Si Si Si Si O O O O O O O O O Si Si Si Si O Si O Si O O O Hf O O O O O O O Hf Hf O O O O O Hf Hf O O O O O O Hf Hf O O Hf O Hf O O Hf Hf O Hf Hf O O Hf O Hf O O Hf O O O O O O Hf O Hf O O Hf O O O Hf O Hf Hf O O Hf Hf O Ti Ti O Pm Ti Ti O O O Ti O Pm O O Ti O O O O O O O O", "tags": "11101100100001111100010011001010101110101001101101000000001100000111111121221212111222211121221111211111122112211222122221212222112211121122211211111111111111111111111", "positions_angstrom": [[9.444, 1.985, 14.193], [10.158, 4.414, 9.358], [2.02, 0.594, 9.441], [2.556, 7.418, 8.684], [3.548, 1.271, 11.527], [7.843, 9.799, 15.142], [2.048, 0.667, 7.856], [3.734, 3.728, 5.923], [1.641, 9.563, 9.779], [0.396, 8.59, 7.639], [4.088, 7.032, 8.333], [5.14, 9.681, 6.804], [4.251, 5.845, 7.246], [0.311, 3.389, 19.49], [4.448, 7.782, 12.082], [6.434, 3.438, 12.415], [0.391, 7.522, 10.221], [1.283, 8.35, 12.895], [7.866, 5.01, 7.534], [4.957, 4.532, 6.607], [5.914, 10.472, 8.006], [8.36, -0.006, 9.112], [1.022, 4.642, 8.497], [4.654, 8.32, 7.543], [6.925, 1.284, 10.711], [6.327, 9.248, 10.265], [7.579, 8.41, 7.835], [7.849, 2.363, 8.273], [9.889, 3.869, 10.847], [9.134, 9.117, 5.762], [8.709, 4.627, 11.69], [1.551, 3.405, 7.585], [6.999, 4.181, 9.894], [1.189, 8.236, 8.987], [5.311, 4.577, 17.493], [0.06, 8.18, 11.696], [4.248, 6.785, 16.08], [7.139, 3.821, 8.353], [3.429, 5.399, 11.702], [9.204, 5.132, 5.391], [2.455, 4.215, 11.133], [6.347, 9.361, 5.729], [3.873, 10.435, 6.131], [2.214, 4.735, 9.602], [0.838, 8.595, 14.485], [7.524, 7.031, 5.648], [6.169, 5.85, 11.725], [1.108, 1.576, 10.272], [2.306, 0.413, 6.273], [3.547, 0.807, 9.98], [7.704, 5.474, 5.985], [7.001, 9.549, 8.829], [0.225, 5.644, 5.778], [2.143, 3.384, 6.043], [7.676, 8.526, 6.209], [5.615, 3.677, 7.824], [6.231, 4.824, 5.579], [2.024, 1.841, 5.54], [4.812, 6.605, 9.694], [9.234, 2.328, 10.637], [0.423, 7.21, 5.322], [0.58, 5.734, 7.372], [1.295, 9.807, 5.607], [1.266, 4.502, 5.214], [0.193, 8.676, 6.047], [4.685, 6.424, 11.311], [7.074, 4.541, 11.445], [8.148, 1.512, 9.652], [9.907, 9.63, 11.74], [7.046, 8.965, 13.983], [9.742, 6.945, 12.355], [6.333, 10.44, 11.398], [9.18, 6.814, 21.762], [3.93, 0.307, 19.862], [7.431, 9.567, 23.536], [5.683, 8.278, 23.156], [7.654, 1.678, 16.229], [2.185, 4.294, 21.573], [5.719, 6.977, 18.905], [3.934, 1.884, 23.595], [7.394, 7.403, 13.852], [4.907, 0.434, 12.04], [10.362, 2.274, 16.542], [9.187, 3.036, 23.161], [0.432, 0.45, 22.062], [5.688, 4.286, 21.576], [0.436, 1.884, 23.59], [8.321, 8.23, 18.67], [0.335, 8.551, 19.376], [6.046, 9.905, 17.718], [9.181, 8.279, 23.155], [8.718, 3.573, 19.474], [3.928, 9.568, 23.53], [7.432, 7.127, 23.583], [9.854, 10.336, 17.45], [0.6, 0.414, 19.933], [3.866, 5.266, 19.97], [6.586, 2.943, 19.358], [7.432, 5.695, 22.056], [9.988, 6.967, 18.63], [7.327, 0.195, 19.948], [0.728, 10.252, 14.736], [5.774, 4.917, 19.442], [9.09, 1.673, 18.966], [2.211, 9.586, 19.403], [3.93, 7.129, 23.582], [3.932, 4.324, 23.528], [2.047, 4.527, 19.406], [5.919, 0.448, 15.906], [0.428, 9.57, 23.527], [3.931, 5.698, 22.056], [8.846, 3.538, 15.794], [0.642, 6.862, 17.118], [7.436, 1.882, 23.597], [3.933, 0.45, 22.068], [0.434, 4.325, 23.524], [3.67, 3.352, 16.832], [5.686, 9.537, 21.578], [2.183, 6.817, 21.758], [5.687, 3.033, 23.163], [2.185, 1.565, 21.774], [4.41, 4.331, 15.042], [5.682, 6.811, 21.766], [7.649, 5.397, 19.928], [2.18, 9.54, 21.572], [9.185, 4.29, 21.573], [2.185, 3.036, 23.158], [5.686, 1.561, 21.781], [0.578, 1.781, 18.334], [2.598, 5.135, 17.466], [9.183, 1.565, 21.777], [7.434, 0.448, 22.069], [2.865, 8.056, 18.303], [0.505, 5.822, 19.874], [6.961, 6.917, 16.516], [2.181, 8.281, 23.152], [9.942, 7.934, 14.853], [5.695, 1.027, 19.124], [0.432, 5.7, 22.051], [7.437, 4.323, 23.531], [9.176, 9.54, 21.576], [9.187, 10.069, 19.33], [9.281, 0.608, 15.685], [0.433, 7.129, 23.578], [2.218, 0.545, 15.905], [2.511, 6.995, 16.91], [2.468, 2.276, 15.668], [3.616, 9.184, 13.469], [5.639, 5.693, 16.067], [9.052, 6.601, 13.964], [0.851, 3.922, 11.662], [7.189, 9.823, 12.612], [4.972, 1.78, 17.312], [5.735, 3.437, 14.105], [2.499, 0.609, 12.576], [0.21, 1.094, 12.355], [5.586, 9.231, 14.603], [3.35, 2.898, 11.542], [6.621, 8.044, 17.916], [6.969, 4.311, 15.154], [1.988, 0.26, 17.71], [8.872, 4.374, 17.648], [9.533, 5.05, 14.708], [3.791, 10.44, 15.585], [2.557, 2.8, 18.479], [5.491, 1.753, 14.458], [2.157, 8.156, 15.285]]}, "notes_on_the_results": {"known_limit": "Where our DFT code holds a lanthanide's 4f shell in the core, it uses pslibrary's PAW files with an added f projector. That projector was set by agreement with VASP, so a repeat in VASP isn't wholly independent. "}, "run_times": ["melt and quench of 2 cells with the learned potential PET-MAD, 64 runs (167 atoms): 2,032 to 8,424 s each on 4 vCPUs (AMD EPYC, Intel Xeon).", "r²SCAN relaxation in our DFT code, 128 runs (167 atoms): 123 to 1,285 s each on 16 vCPUs (AMD EPYC, Intel Xeon).", "HSE06 single point in our DFT code, 4 runs (167 atoms): 502 to 1,219 s each on 16 vCPUs (AMD EPYC, Intel Xeon)."]}